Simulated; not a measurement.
{"formula": "Li2Hg2IrO6", "space_group": "C2/m", "property": "Bader charges", "method": {"name": "r²SCAN, with Bader's analysis of the density", "program": "our DFT code", "known_error": "In our tests on over 100 crystals, our DFT code's and VASP's mean charges of an element differed by 0.01 e in the median, and by about 0.3 e at most, in perchlorates, where our DFT code's match a calculation with all the electrons."}, "notes": ["Sites are numbered by element in the order of the structure's list, and are given only where an element's atoms differ by 0.05 e or more.", "A Bader charge is not an oxidation state: in a salt it's usually smaller, and in an alloy it also counts how the atoms share the space.", "Our own script averages the atoms' charges, and gives any maximum of the density on a bond between two like atoms of a non-metal or metalloid to those atoms.", "The values leave out spin–orbit coupling.", "The remaining notes are on the crystal's structure and ground state.", "The ground state's two gaps alone don't show whether spin–orbit coupling has inverted the bands.", "The magnetic orders were compared without spin–orbit coupling, which is strong on Ir, and can change which is lowest.", "r²SCAN can choose the wrong magnetic order, or give one to a crystal that really has none."], "caution": "The crystal's structure or ground state is in some doubt; see the notes after the results.", "values": {"mean_charges_e": {"Li": 0.9, "Hg": 0.93, "Ir": 2.25, "O": -0.99}, "charges_of_unlike_sites_e": {"O1": -0.9, "O2": -1.03}, "mean_basin_volumes_Å3": {"Li": 2.9, "Hg": 21.4, "Ir": 10.9, "O": 13.3}}, "structure": {"cell": {"a": 5.047, "b": 9.609, "c": 6.543, "beta": 118.43}, "sites": [["Li", "4g", 0, 0.3235, 0], ["Hg", "4h", 0, 0.1488, 0.5], ["Ir", "2a", 0, 0, 0], ["O", "4i", 0.4065, 0, 0.1738], ["O", "8j", 0.0393, 0.159, 0.819]], "relaxed_in": "r²SCAN", "starting_structure": "a calculated one from the Alexandria database"}, "ground_state": {"method": "r²SCAN", "program": "our DFT code", "energy_above_hull_meV_per_atom": 68, "magnetic_order": "ferromagnetic", "kind_of_order_is_decided_in_this_method": false}, "notes_on_the_results": {"notes": ["The remaining notes are on the crystal's structure and ground state.", "The magnetic order is undecided, since an order that lay near or below parallel spins in rougher runs has no final run on this structure.", "A distortion to a lower symmetry strains the crystal by up to 0.5% and shifts atoms by up to 0.03 Å, which is averaged out in the structure that is given.", "Without a U, the gap in r²SCAN of a compound with moments on an open d shell can be several times too narrow."]}, "run_times": {"this_property": ["Our DFT code, r²SCAN single point with Bader charges (22 atoms, 360 k-points, spin-polarised): 3.8 min on 16 vCPUs (Intel Xeon)."]}}